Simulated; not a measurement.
{"material": "amorphous Si₉₅B₅ oxide", "nominal_atomic_percent": {"B": 1.68, "O": 66.39, "Si": 31.93}, "how_its_cells_were_made": "The learned potential PET-MAD-S 1.6 cooled 6 melts of about 101 atoms (starting temperature 4400 to 4500 K) at 97 to 120 K/ps, with its pressure corrected to DFT's, to 45% of their starting temperature, and then to 300 K in a few ps. VASP, in r²SCAN+rVV10 without spin, then relaxed each glass's atoms and volume at 0 K. Springs kept the hot anions from pairing. So fast a quench leaves more disorder than a real glass has, and the composition may really crystallise or unmix.", "cell": "Number 5 of 6. One cell's values scatter about the glass's.", "atoms_in_the_cell": {"O": 66, "Si": 33}, "structure": {"method": "A learned potential's quench, last relaxed in r²SCAN+rVV10 by our DFT code.", "cubic_cell_side_angstrom": 11.302, "positions_angstrom": {"O": [[0.12, 1.2, 4.47], [2.12, 9.7, 6.76], [5.79, 8.64, 8.43], [2.14, 7.39, 2.31], [4.17, 3.1, 5.13], [10.98, 7.08, 3.03], [7.05, 8.8, 6.12], [10.74, 3.34, 5.99], [8.48, 2.65, 0.99], [4.61, 6.4, 1.57], [1.08, 4.96, 2.09], [8.41, 10.25, 4.41], [9.52, 6.17, 9.99], [6.81, 6.77, 11.11], [1.13, 5.08, 7.15], [6.56, 10.91, 9.42], [1.67, 2.58, 3.01], [2.45, 7.2, 6.2], [1.99, 6.92, 8.86], [6.85, 3.7, 5.08], [10.84, 5.78, 5.19], [10.42, 2.98, 2.73], [6.48, 0.93, 1.45], [6.75, 7.83, 2.21], [9.09, 1.34, 5.3], [7.26, 9.34, 0.13], [8.25, 4.42, 2.98], [10.47, 7.84, 8.23], [8.94, 0.59, 2.53], [10.97, 1.16, 7.26], [8.01, 7.21, 7.98], [2.59, 5.87, 11.28], [11.28, 10.29, 8.62], [2.46, 9.18, 4.22], [3.44, 9.58, 1.67], [9.76, 4.9, 0.93], [8.89, 9.66, 9.38], [4.34, 10.72, 7.85], [1.55, 2.71, 0.42], [6.94, 1.13, 3.96], [5.93, 3.19, 2.68], [3.67, 5.38, 7.67], [9.83, 5.31, 7.56], [3.08, 0.57, 5.75], [5.0, 4.78, 10.99], [0.14, 6.83, 0.51], [4.37, 7.19, 10.09], [2.26, 8.58, 10.86], [6.04, 5.71, 3.64], [2.21, 11.28, 0.07], [4.35, 10.01, 10.41], [4.5, 7.94, 3.54], [0.27, 0.85, 1.62], [9.0, 7.49, 0.91], [0.3, 8.35, 5.33], [5.77, 6.6, 6.64], [0.28, 1.15, 10.06], [6.13, 5.64, 8.91], [5.55, 1.42, 6.04], [9.15, 7.8, 4.9], [9.42, 9.76, 6.78], [5.66, 3.84, 7.3], [2.04, 0.59, 8.2], [4.48, 1.05, 3.46], [8.49, 0.29, 11.15], [3.44, 4.0, 1.67]], "Si": [[9.25, 3.74, 1.9], [10.58, 1.75, 5.79], [0.46, 0.53, 8.55], [8.53, 9.14, 5.56], [4.21, 1.45, 5.04], [2.75, 7.15, 10.26], [2.93, 11.04, 7.15], [9.43, 6.6, 8.44], [0.23, 1.81, 2.96], [7.81, 10.38, 10.32], [8.4, 0.51, 4.08], [2.29, 6.17, 7.45], [5.64, 3.05, 5.93], [3.07, 9.89, 0.1], [5.27, 5.37, 7.58], [5.23, 10.06, 9.03], [5.51, 6.96, 2.78], [10.96, 4.85, 6.49], [10.64, 7.26, 4.6], [8.11, 1.09, 1.19], [3.12, 8.54, 2.9], [5.89, 1.57, 2.82], [1.86, 8.6, 5.62], [10.01, 9.39, 8.24], [7.46, 7.88, 0.77], [1.08, 1.15, 0.2], [6.64, 7.8, 7.32], [9.92, 6.35, 0.23], [6.76, 4.27, 3.57], [5.59, 6.13, 10.31], [0.8, 6.55, 1.98], [3.88, 5.22, 0.76], [1.89, 3.59, 1.78]]}}, "density": {"method": "The volume that VASP's r²SCAN+rVV10 gave after the learned potential's quench.", "known_error": "It was 4% from the measured density (root mean square) in 45 oxide glasses and dense films.", "g_per_cm3": 2.28}, "thermal_conductivity": {"method": "Calculated by the harmonic theory of Allen and Feldman, in r²SCAN+rVV10 without spin, by our plane-wave PAW DFT code. That relaxed the cell's atoms again at its volume, to 0.003 eV/Å, and found its force constants by perturbation theory, at 500 eV and Γ. They were interpolated to 4×4×4 wavevectors, with the long-ranged forces of the Born charges. A mode's diffusivity sums its couplings to the others by the heat flux, and we gave that sum's delta function a Gaussian's standard deviation of 1.5 meV, which is four spacings of the lower half of the modes. The modes have Bose–Einstein statistics, and the structure is frozen at every temperature. Anharmonicity, the long free paths of sound waves, any electrons' heat and a film's interfaces are left out.", "known_error": "It usually reads low, and it failed its check on films. For about 55 bulk oxide glasses at room temperature, it gave a median 0.8 of the measured value, and 0.65 to 1.1 for eight in ten. About a quarter of those were measured as diffusivities, which we multiplied by our own heat capacities. For 19 oxide and nitride films the median was 0.8 too, but that range was 0.5 to 1.6, and it predicted the changes between one laboratory's films no better than assuming none. In–Zn and In–Ga–Zn oxides read 0.45 to 0.75, and no oxide of Hf or Zr could be checked. Other temperatures are nearly unchecked, and the cold values can be much lower still, as Si₃N₄'s was at 100 K.", "at_300_k_w_per_m_k": 0.95, "along_x_y_and_z_at_300_k_w_per_m_k": [0.926, 0.93, 0.992], "by_temperature_w_per_m_k": {"100 K": 0.454, "150 K": 0.645, "200 K": 0.779, "250 K": 0.877, "300 K": 0.95, "400 K": 1.05, "500 K": 1.11, "600 K": 1.15}}, "dielectric_response": {"method": "Perturbation theory in r²SCAN+rVV10 by our DFT code, on a shifted 2×2×2 mesh, with the ions' part from the harmonic modes at Γ. One soft mode can dominate that part in a cell.", "known_error": "These weren't themselves checked against measurements. In 356 oxide cells both constants were a median 2% above those of a method in VASP, whose static constant erred by about 25% against measured oxides. That one was 1.6 to 1.8 times too high for five of nine films with much La or Zr, and only 0.4 to 0.6 of the four highest measured constants, those of Nb₂O₅, SrTa₂O₆, LaLuO₃ and a bismuth borate.", "electronic_dielectric_constant": 2.17, "static_dielectric_constant": 3.84, "mean_born_charges_e": {"O": -1.6, "Si": 3.2}}, "run_times": ["r²SCAN+rVV10 relaxation, perturbation theory with a field and Allen–Feldman sums in our DFT code (99 atoms): 391 s on 16 vCPUs (AMD EPYC)."]}